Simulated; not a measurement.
{"formula": "Al8Ta6O27F", "space_group": "P1", "property": "refractive index and optical absorption", "method": {"name": "r²SCAN by independent particles, moved to HSE06's gap, without excitons, local fields, phonons or spin–orbit coupling", "program": "dft", "known_error": "We have no test on magnets, and in our tests on 54 other crystals with direct gaps over 1.2 eV, it missed the refractive index measured below the gap by 3% on average."}, "notes": ["The onsets share the error of HSE06's gap. We have no test on such magnets, and in our tests on 44 magnetic insulators of 3d metals HSE06 missed the measured gap by 0.7 eV on average.", "Coordinates of k are in the reciprocal axes of the conventional cell.", "The remaining notes are on the crystal's structure and ground state.", "Where the moments lie on non-metals, the gap in r²SCAN can be far narrower than a hybrid functional's.", "r²SCAN can choose the wrong magnetic order, or give one to a crystal that really has none."], "caution": "Some of these results are doubtful; see the notes after them.", "values": {"refractive_index_at_long_wavelengths": 2.13, "electronic_permittivity": 4.54, "refractive_index_at_589_nm": 1.82, "refractive_index_at_589_nm_by_polarisation": {"at 28° from c": 1.78, "at 20° from a": 1.83, "at 47° from b": 1.87}, "birefringence_at_long_wavelengths": 0.07, "birefringence_at_589_nm": 0.093, "abbe_number": null, "onset_of_direct_absorption_at_1_per_μm_eV": 1.41, "onset_above_band_gap_eV": 0.03, "onset_of_direct_absorption_at_10_per_μm_eV": 1.66, "direct_absorption_at_589_nm_per_μm": 6.8, "efficiency_of_an_ideal_solar_cell_0.5_μm_thick_by_direct_absorption_percent": 32.1}, "structure": {"cell": {"a": 7.374, "b": 8.656, "c": 8.656, "alpha": 95.08, "beta": 115.21, "gamma": 115.21}, "sites": [["Al", "1a", 0, 0, 0], ["Al", "1a", 0.0468, 0.7689, 0.2303], ["Al", "1a", 0.182, 0.3651, 0.6435], ["Al", "1a", 0.4084, 0.7098, 0.2899], ["Al", "1a", 0.5037, 0.504, 0.5036], ["Al", "1a", 0.5516, 0.2736, 0.7345], ["Al", "1a", 0.677, 0.8607, 0.138], ["Al", "1a", 0.9079, 0.2102, 0.7894], ["Ta", "1a", 0.0678, 0.6542, 0.8416], ["Ta", "1a", 0.4056, 0.8163, 0.6786], ["Ta", "1a", 0.4929, 0.403, 0.0921], ["Ta", "1a", 0.5691, 0.153, 0.3421], ["Ta", "1a", 0.9071, 0.3163, 0.1797], ["Ta", "1a", 0.9938, 0.9048, 0.591], ["O", "1a", 0.0013, 0.1265, 0.6427], ["O", "1a", 0.046, 0.8789, 0.8419], ["O", "1a", 0.0612, 0.6969, 0.6089], ["O", "1a", 0.0877, 0.4394, 0.7832], ["O", "1a", 0.1432, 0.682, 0.0853], ["O", "1a", 0.1609, 0.227, 0.9936], ["O", "1a", 0.2359, 0.4744, 0.2947], ["O", "1a", 0.2323, 0.0089, 0.213], ["O", "1a", 0.3071, 0.796, 0.4244], ["O", "1a", 0.3428, 0.0308, 0.6919], ["O", "1a", 0.3835, 0.5829, 0.6375], ["O", "1a", 0.4175, 0.805, 0.915], ["O", "1a", 0.4421, 0.3715, 0.849], ["O", "1a", 0.4993, 0.6239, 0.1435], ["O", "1a", 0.5448, 0.3782, 0.3442], ["O", "1a", 0.562, 0.1966, 0.1105], ["O", "1a", 0.5886, 0.9383, 0.2827], ["O", "1a", 0.6415, 0.1837, 0.5856], ["O", "1a", 0.662, 0.7286, 0.4945], ["O", "1a", 0.729, 0.5065, 0.7135], ["O", "1a", 0.7337, 0.9756, 0.7918], ["O", "1a", 0.8092, 0.2973, 0.9259], ["O", "1a", 0.8175, 0.7858, 0.032], ["O", "1a", 0.8418, 0.5275, 0.1931], ["O", "1a", 0.8813, 0.0831, 0.1383], ["O", "1a", 0.9221, 0.3059, 0.4175], ["O", "1a", 0.9448, 0.871, 0.3504], ["F", "1a", 0.3075, 0.2763, 0.5227]], "relaxed_in": "r²SCAN", "starting_structure": "a calculated one from the Alexandria database"}, "ground_state": {"method": "r²SCAN", "program": "dft", "energy_above_hull_meV_per_atom": 41, "magnetic_order": "ferromagnetic", "kind_of_order_is_decided_in_this_method": false}, "notes_on_the_results": {"notes": ["Every transition is moved up by 1.13 eV, which makes the least direct gap 1.40 eV, as in HSE06. That is also its band gap, to within 0.02 eV. The calculated cell is nearly 2 copies of a smaller one, whose bands it folds together, so the least direct gap here may be an indirect gap of that smaller cell.", "The transition across r²SCAN's least direct gap, at the zone-boundary point k = (0, 0.5, −0.5) in this cell's folded zone, is forbidden or nearly so: its Kane energy 2|p|²/m is under 0.01 eV. No transition at that point up to 3.0 eV higher has a mean Kane energy of 1 eV.", "The polarisations' onsets lie close together: their spread, from where one reaches 1 per μm to where all do, is 0.05 eV.", "Up to 8 eV, the mean ε₂, smoothed by 0.1 eV, has peaks of 2.2 at 1.7 eV and 5.4 at 7.1 eV.", "Light of 589 nm lies above the direct gap, so the index there is the real part of a complex one, which we haven't tested and which can change fast with the wavelength. The mean index doesn't rise from 656 nm to 486, where it is 1.92 and 1.91, so it has no Abbe number.", "Sunlight (AM1.5G) offers 33.6 mA/cm² above the band gap of 1.38 eV, of which a film 500 nm thick on a mirror, with no reflection at its front, absorbs 32.2. With only the radiative loss of a perfect absorber with that gap, a film's efficiency would be 32.1%. That is as uncertain as the absorption near the edge.", "The shift exceeds the gap that it corrects, so the strength of the absorption near the edge is uncertain. Where that absorption is strong, the index is uncertain too, even at long wavelengths. In a magnet one shift for all transitions is crude, and those within an ion's own shell, which colour many such crystals, are missing.", "The remaining notes are on the crystal's structure and ground state.", "The magnetic order is undecided, since the lowest states are too close to rank with confidence. The spins lie 7.4 Å or more apart and hardly couple, so they would be paramagnetic at all but the lowest temperatures.", "The ground state's band edges weren't searched for again with spin–orbit coupling, so its gap with that may be too wide."]}, "run_times": {"this_property": ["HSE06 single point with band energies (42 atoms, 3×3×3 k-mesh, bands at 11 k-points, spin-polarised): 2.0 min on 32 vCPUs (AMD EPYC).", "r²SCAN single point with independent-particle optics (42 atoms, 100 k-points, 269 bands, k·p interpolation between the k-points, spin-polarised): 7.0 min on 16 vCPUs (AMD EPYC).", "r²SCAN single point with independent-particle optics (42 atoms, 100 k-points, 1 k-point for the optics, 77 empty bands, spin-polarised): 3.5 min on 16 vCPUs (AMD EPYC).", "Together these used 3.9 vCPU-hours."]}}